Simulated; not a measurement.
{"formula": "LaCr3(BO3)4", "space_group": "R32", "property": "magnetic ground state among collinear orders", "method": {"name": "r²SCAN+U (U = 1 eV on Cr)", "program": "dft", "known_error": "On oxides and halides with a U in our tests, it told rightly whether a magnet has a net moment or is an antiferromagnet in 158 of 184, missed measured ordered moments by 0.3 μB on average, and gave an order to 10 of 11 that really have none. Its competing phases and elements may have used one too. Put on one zero, their energies agreed within 0.13 meV per atom in nine of ten, but about one magnetic run in fifty ended in another state."}, "notes": ["The moments are spins alone, and a site's is that within a sphere whose radius is about 0.4 of its atom's shortest bond.", "In our tests on oxides, the gap in r²SCAN with a U missed measured ones by 0.5 eV on average, and was about as often too wide as too narrow."], "caution": "Some of these results are doubtful; see the notes after them.", "values": {"magnetic_order": "ferromagnetic", "kind_of_order_is_decided_in_this_method": false, "net_moment_μB_per_formula_unit": 9.0, "magnetisation_T": 0.52, "site_moments_μB": {"Cr": 2.43}, "list_of_orders": [{"order": "parallel spins", "energy_meV_per_magnetic_atom": 0}, {"order": "spins opposed in 2/3 of the Cr–Cr pairs at 3.12 Å, 2/3 at 4.48 Å and 2/3 at 4.87 Å", "energy_meV_per_magnetic_atom": 0.6}, {"order": "spins opposed in half of the Cr–Cr pairs at 3.12 Å, half at 4.48 Å and none at 4.87 Å", "energy_meV_per_magnetic_atom": 1.0}, {"order": "spins opposed in 1/3 of the Cr–Cr pairs at 3.12 Å, all at 4.48 Å and 2/3 at 4.87 Å", "energy_meV_per_magnetic_atom": 1.6}, {"order": "spins opposed in all of the Cr–Cr pairs at 3.12 Å, 1/3 at 4.48 Å and 2/3 at 4.87 Å", "energy_meV_per_magnetic_atom": 1.7}]}, "structure": {"cell": {"a": 9.561, "c": 7.587}, "sites": [["La", "3a", 0, 0, 0], ["Cr", "9d", 0.5567, 0, 0], ["B", "3b", 0, 0, 0.5], ["B", "9e", 0.4405, 0, 0.5], ["O", "9e", 0.586, 0, 0.5], ["O", "9e", 0.8552, 0, 0.5], ["O", "18f", 0.0308, 0.2197, 0.1887]], "relaxed_in": "r²SCAN+U (U = 1 eV on Cr)", "starting_structure": "a calculated one from the Alexandria database"}, "ground_state": {"method": "r²SCAN+U", "program": "dft", "energy_above_hull_meV_per_atom": 8}, "notes_on_the_results": {"notes": ["By their coarse meshes of k-points, the list's energies can be several meV off.", "The magnetic order is undecided, since the lowest states are too close to rank with confidence. One of them has a net moment of 3.0 μB per formula unit, and the values are for another.", "This is the lowest state found from 11 collinear starts. The list's distances and energies, per Cr, are from rougher runs with fewer k-points, on the structure relaxed from parallel spins. With the two compared states relaxed and with the full k-points, the best other state lies 0.5 meV per Cr higher. The gap depends on the order: in r²SCAN+U and on the same k-points, another state, with a net moment of 3.0 μB per formula unit, has a gap that is 0.26 eV wider. In the rougher runs, an opposed order at +1.7 meV per Cr has a gap in r²SCAN+U that is 0.48 eV wider than parallel spins'. The list leaves out further states, from +1.9 up."]}}